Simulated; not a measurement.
{"formula": "Y2Au4AlSi3", "space_group": "P-4m2", "property": "plasma frequency and Fermi velocity", "method": {"name": "r²SCAN", "program": "The DFT code and BoltzTraP2 26.3.1", "known_error": "In our tests on 28 metals, its plasma frequencies missed the measured ones by 13% in the median and were mostly too high, most of all in the magnets Fe and FeSn, at 1.7 and 2.6 times the measured."}, "notes": ["BoltzTraP2 interpolated the bands from 276 irreducible k-points. The sums over the Fermi surface are at 300 K, without spin–orbit coupling. The plasma frequency is Drude's, unscreened. All electrons are taken to have one mean free path λ, which isn't calculated. Correlations that make electrons heavier are left out."], "values": {"plasma_frequency_eV": 4.01, "rms_fermi_velocity_1e5_m_per_s": 7.08, "resistivity_times_mean_free_path_1e-16_ohm_m2": 22.4, "lowest_plasma_frequency_eV": 2.99, "highest_plasma_frequency_eV": 4.43, "resistivity_times_mean_free_path_along_best_axis_1e-16_ohm_m2": 18.7, "resistivity_times_mean_free_path_along_worst_axis_1e-16_ohm_m2": 37.6}, "structure": {"cell": {"a": 4.14, "c": 10.84}, "sites": [["Y", "2g", 0, 0.5, 0.2347], ["Au", "1a", 0, 0, 0], ["Au", "1b", 0.5, 0.5, 0], ["Au", "2g", 0, 0.5, 0.6389], ["Al", "1c", 0.5, 0.5, 0.5], ["Si", "1d", 0, 0, 0.5], ["Si", "2g", 0, 0.5, 0.8618]], "relaxed_in": "r²SCAN", "starting_structure": "a calculated one from the Alexandria database"}, "ground_state": {"method": "r²SCAN", "program": "dft", "energy_above_hull_meV_per_atom": 12, "magnetic_order": "none"}, "notes_on_the_results": {"notes": ["The plasma frequency is 4.43 eV in the ab plane and 2.99 along c, with a root mean square of 4.01. On their own k-mesh, these sums have 0.23 states per eV and atom at the Fermi level.", "The resistivity times λ is 18.7 × 10⁻¹⁶ Ω m² in the ab plane and 37.6 along c, with a harmonic mean of 22.4."]}, "run_times": {"this_property": ["r²SCAN single point with band energies (10 atoms, 256 k-points, bands at 50 k-points): 18 s on 4 vCPUs (AMD EPYC).", "r²SCAN single point with band energies, 4 runs (10 atoms, 256 k-points): from 12 s (bands at 126 k-points) to 27 s (bands at 320 k-points) on 16 vCPUs (AMD EPYC), summing to 78 s.", "BoltzTraP2, band interpolation and Boltzmann transport, 3 runs (10 atoms, 5 bands): from 4 s (50 irreducible k-points) to 6 s (276 irreducible k-points) on 4 vCPUs (AMD EPYC), summing to 16 s.", "Together these used 23 vCPU-minutes."]}}